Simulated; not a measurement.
{"material": "amorphous SiO₂/largely crystalline HfO₂ with an oxide layer of 75% Dy and 25% Ba", "family": "dipole layers between amorphous silica and largely crystalline hafnia", "design": {"dopant": "Dy", "codopant": "Ba", "share": 25}, "added_cations_1e14_per_cm2": {"Ba": 1.81, "Dy": 5.44}, "method": "Learned potentials made this structure. NEP89 quenched the two films, and PET-MAD relaxed them, and then, with every mass set to 25 u, melted the middle of the stack at 5000 K, held it at 3200 K for 4.5 ps, cooled it to 1400 K in 9 ps and then to 100 K, and relaxed it. r²SCAN in our DFT code at 500 eV (PAW, Γ point, dipole correction) then relaxed it for up to 12 steps, towards 0.12 eV/Å. Atoms tagged 0 stayed where the potentials put them, and those tagged 2 moved as one body. The undoped stacks' and crystalline oxides' values were calculated beforehand in our DFT code, with the same PAW files. A threshold shift is the vacuum step of a blank, which is the same stack with a layer of HfO₂, less this stack's. The learned potential is poor for open 4f shells, so it melted Y in place of Dy, and only the DFT relaxation tells the two apart. There Dy is trivalent, with its 4f electrons held in the core, so their levels are left out of the gap.", "check_against_measurements": "This method missed its check: for six elements, differences between mean shifts were 0.32 V off, where 0.25 was allowed and predicting no change gives 0.44. That supports a large change's direction, and not its size. The other quantities are unchecked. No measured shift was compared for Ba. Measured with Dy alone, in other stacks: about −0.25 V from a 1 nm cap, of which an unknown share reached the interface (Van Elshocht et al., Journal of Vacuum Science and Technology B 27, 209, 2009).", "limits": "There is no silicon channel, gate metal or fixed charge, and the layer was put at the interface by hand. The potentials have no explicit long-range electrostatics. PET-MAD's energies favour large dipoles more than r²SCAN's do, so it probably exaggerates differences between layers. The slab's free faces can set its gap. The melt's height is fixed by an assumed volume for each oxide, which the added thickness mostly repeats.", "note": "This is one small glass. Its step scatters from glass to glass by 0.6 to 1.2 V, depending on the layer, so only the mean of many is a prediction. A state's shares are as our DFT code divides it among the atoms, and another division would give other shares.", "caution": "Some of these results are doubtful; see the notes after them.", "zero_of_the_shifts": "The blank only adds HfO₂ to HfO₂, which should shift nothing, yet its vacuum step lies 0.26 ± 0.05 V from that of the stack with no layer, for an unknown cause. So the zero of these shifts is unsure by about that much, and those from the blank were mostly more negative than the measured ones.", "threshold_shift_of_all_cells_V": {"mean": -0.667, "standard_error": 0.075, "cells": 128, "mean_from_the_stack_with_no_layer": -0.402}, "r2SCAN": {"vacuum_step_hafnia_less_silica_eV": 0.757, "slab_gap_eV": 2.333, "highest_filled_state_shares": {"O": 0.94, "Si": 0.0, "Hf": 0.03, "Dy": 0.02, "Ba": 0.0}, "lowest_empty_state_shares": {"O": 0.59, "Si": 0.4, "Hf": 0.0, "Dy": 0.0, "Ba": 0.0}, "threshold_shift_V": -2.417, "largest_force_left_eV_per_angstrom": 0.201, "dopants": {"Ba": {"effective_coordination_number": 6.97, "oxygen_bond_angstrom": 2.792, "share_of_its_oxygens_on_Si": 0.38, "share_of_its_oxygens_on_Hf": 0.69}, "Dy": {"effective_coordination_number": 5.09, "oxygen_bond_angstrom": 2.258, "share_of_its_oxygens_on_Si": 0.52, "share_of_its_oxygens_on_Hf": 0.52}}, "Si_O_Si_bridges": 41, "oxygens_on_one_Si": 13, "O_O_bonds": 0}, "structure_from_the_learned_potentials": {"cell_angstrom": [10.5, 10.5, 29.0], "elements": "O O O O O O Si O O O O Si O Si O O O O O O Si Si O O O Si O O Si Si O O Si O O O Si Si O O O Si O Si O Si O O O O O Si Si Si O O Si Si O Si O Si O Si O O O Si O O O Si O Hf Hf O O Hf O Hf Hf O O Hf O O Hf O O O O O Hf Hf Hf O O O O O O Hf O Hf O O O Hf O Hf O Hf Hf Hf O O Hf O O O O O O Hf O O O O O O O O Hf O O O Hf Hf O O Hf Hf O O O O O O Dy Dy Ba O O O O O O Dy Ba Dy Dy O Dy", "tags": "0111001010010010101010111001010000101100101101000110011100100100110111011222112211222222211111112221222212221112211111212111122211211221212221111111111111111111111", "positions_angstrom": [[5.513, 0.102, 5.393], [9.836, 0.535, 9.699], [9.982, 6.294, 12.141], [6.045, 7.244, 10.452], [1.048, 9.253, 6.157], [4.401, 6.578, 8.281], [4.292, 3.604, 9.387], [0.268, 1.223, 5.352], [5.93, 0.915, 16.134], [9.171, 1.807, 7.338], [7.974, 6.078, 5.224], [7.445, 0.318, 16.25], [6.774, 4.021, 6.202], [9.333, 6.546, 7.966], [7.238, 1.191, 12.333], [2.059, 8.61, 8.47], [9.763, 8.744, 11.073], [5.366, 3.629, 8.284], [9.463, 6.59, 9.565], [2.837, 3.448, 8.844], [5.038, 7.744, 9.277], [8.251, 4.642, 6.003], [4.764, 7.013, 12.766], [7.375, 7.266, 12.835], [8.531, 1.481, 15.769], [6.03, 10.327, 8.407], [4.247, 4.987, 6.239], [6.385, 0.259, 9.909], [10.263, 1.562, 8.491], [2.249, 8.538, 10.045], [8.074, 7.434, 7.411], [4.642, 2.486, 5.985], [9.298, 1.867, 5.718], [9.106, 3.44, 5.281], [10.469, 0.47, 12.333], [2.879, 0.58, 5.892], [6.118, 0.375, 11.548], [10.469, 4.712, 12.401], [4.71, 0.629, 7.867], [7.489, 8.835, 5.297], [2.424, 2.331, 11.154], [4.408, 0.924, 6.277], [1.38, 7.28, 10.586], [3.875, 2.468, 11.957], [7.22, 0.104, 7.354], [3.948, 7.35, 14.202], [5.75, 8.758, 8.17], [9.016, 5.047, 7.392], [2.831, 7.26, 6.336], [9.206, 3.696, 12.436], [1.624, 9.871, 10.731], [1.318, 0.357, 6.273], [1.547, 7.996, 7.063], [1.582, 3.304, 10.146], [2.871, 6.256, 14.596], [1.004, 4.476, 11.076], [7.268, 7.373, 5.978], [4.265, 6.544, 6.659], [4.627, 1.073, 11.649], [5.257, 3.793, 6.671], [1.049, 0.831, 7.81], [6.069, 7.758, 12.062], [5.643, 7.14, 6.017], [7.098, 10.354, 5.742], [4.698, 3.608, 10.894], [3.851, 8.418, 10.185], [0.276, 7.023, 7.346], [0.009, 10.2, 10.935], [3.394, 8.882, 14.153], [0.339, 2.874, 9.233], [8.124, 0.929, 5.08], [10.261, 7.206, 10.839], [7.882, 7.279, 18.154], [0.43, 1.89, 23.489], [0.43, 7.145, 23.488], [5.682, 3.044, 23.911], [2.291, 4.547, 20.228], [4.073, 5.621, 19.775], [9.184, 8.295, 23.912], [9.181, 9.73, 22.384], [0.4, 0.194, 19.507], [9.135, 10.098, 20.208], [2.175, 8.293, 23.914], [7.43, 7.147, 23.492], [7.429, 0.641, 21.903], [3.929, 0.641, 21.901], [2.18, 4.48, 22.391], [5.68, 8.295, 23.92], [9.18, 5.853, 23.861], [5.802, 4.614, 20.325], [5.579, 7.181, 19.803], [7.773, 6.141, 15.551], [5.817, 5.882, 16.714], [10.401, 1.999, 16.534], [7.112, 8.959, 19.02], [0.543, 0.195, 17.373], [7.433, 3.367, 22.096], [3.93, 5.892, 21.906], [0.433, 5.884, 21.908], [5.567, 8.668, 17.764], [0.432, 3.358, 22.098], [3.929, 7.143, 23.492], [5.677, 0.603, 23.858], [2.179, 9.728, 22.382], [0.47, 1.776, 14.679], [0.43, 8.608, 22.089], [2.183, 5.851, 23.862], [5.682, 4.484, 22.386], [4.702, 2.493, 18.77], [3.712, 1.157, 19.801], [9.849, 4.009, 16.455], [5.68, 9.732, 22.388], [9.184, 4.482, 22.39], [7.506, 5.912, 19.853], [3.775, 0.064, 18.178], [8.933, 4.477, 20.268], [0.956, 3.603, 19.005], [5.504, 9.869, 20.168], [2.178, 3.04, 23.919], [1.861, 1.885, 19.724], [3.93, 3.366, 22.101], [9.037, 7.227, 20.35], [2.682, 7.192, 19.78], [3.915, 8.676, 19.093], [2.318, 9.88, 20.235], [9.179, 0.6, 23.856], [3.931, 8.615, 22.103], [0.429, 0.634, 21.904], [7.28, 4.874, 17.983], [1.766, 3.293, 17.179], [7.429, 5.894, 21.908], [5.401, 4.237, 15.785], [8.976, 5.676, 17.098], [9.18, 3.043, 23.916], [5.678, 5.853, 23.86], [5.139, 7.322, 15.35], [7.43, 1.897, 23.485], [0.438, 6.968, 19.983], [7.429, 8.615, 22.101], [2.179, 0.598, 23.854], [3.929, 1.893, 23.487], [0.902, 8.713, 16.825], [0.394, 8.604, 18.801], [4.193, 5.628, 17.812], [10.394, 6.93, 16.164], [0.719, 4.663, 13.787], [0.267, 5.594, 18.532], [7.712, 10.465, 17.836], [1.415, 5.154, 15.664], [8.756, 7.867, 14.511], [7.451, 2.317, 19.549], [10.049, 2.135, 18.717], [4.006, 3.08, 13.371], [2.798, 8.412, 17.168], [0.344, 9.229, 14.927], [5.929, 9.365, 12.092], [3.156, 0.824, 15.498], [4.269, 2.404, 16.6], [6.234, 4.64, 13.422], [9.09, 1.756, 13.411], [1.774, 0.082, 14.032], [7.662, 9.509, 15.315], [4.46, 9.611, 16.07]]}, "structure_after_r2SCAN": {"cell_angstrom": [10.5, 10.5, 29.0], "elements": "O O O O O O Si O O O O Si O Si O O O O O O Si Si O O O Si O O Si Si O O Si O O O Si Si O O O Si O Si O Si O O O O O Si Si Si O O Si Si O Si O Si O Si O O O Si O O O Si O Hf Hf O O Hf O Hf Hf O O Hf O O Hf O O O O O Hf Hf Hf O O O O O O Hf O Hf O O O Hf O Hf O Hf Hf Hf O O Hf O O O O O O Hf O O O O O O O O Hf O O O Hf Hf O O Hf Hf O O O O O O Dy Dy Ba O O O O O O Dy Ba Dy Dy O Dy", "tags": "0111001010010010101010111001010000101100101101000110011100100100110111011222112211222222211111112221222212221112211111212111122211211221212221111111111111111111111", "positions_angstrom": [[5.513, 0.102, 5.393], [9.772, 0.412, 9.537], [10.1, 6.301, 12.17], [6.136, 7.208, 10.261], [1.048, 9.253, 6.157], [4.401, 6.578, 8.281], [4.304, 3.487, 9.393], [0.268, 1.223, 5.352], [5.957, 0.788, 15.613], [9.171, 1.807, 7.338], [7.974, 6.078, 5.224], [7.471, 0.167, 15.749], [6.774, 4.021, 6.202], [9.333, 6.546, 7.966], [7.148, 1.267, 12.249], [2.059, 8.61, 8.47], [9.762, 8.665, 10.972], [5.366, 3.629, 8.284], [9.503, 6.499, 9.557], [2.837, 3.448, 8.844], [5.037, 7.742, 9.238], [8.251, 4.642, 6.003], [4.809, 6.895, 12.42], [7.483, 7.107, 12.484], [8.538, 1.365, 15.425], [6.03, 10.327, 8.407], [4.247, 4.987, 6.239], [6.35, 0.303, 9.887], [10.263, 1.562, 8.491], [2.274, 8.526, 10.044], [8.074, 7.434, 7.411], [4.642, 2.486, 5.985], [9.298, 1.867, 5.718], [9.106, 3.44, 5.281], [10.347, 0.49, 12.108], [2.879, 0.58, 5.892], [6.089, 0.333, 11.532], [10.582, 4.694, 12.413], [4.71, 0.629, 7.867], [7.489, 8.835, 5.297], [2.453, 2.305, 11.189], [4.408, 0.924, 6.277], [1.429, 7.246, 10.552], [3.925, 2.369, 11.993], [7.22, 0.104, 7.354], [3.915, 7.259, 13.794], [5.75, 8.758, 8.17], [9.016, 5.047, 7.392], [2.831, 7.26, 6.336], [9.273, 3.755, 12.316], [1.598, 9.85, 10.703], [1.318, 0.357, 6.273], [1.547, 7.996, 7.063], [1.618, 3.279, 10.176], [2.872, 6.161, 14.222], [1.093, 4.506, 11.046], [7.268, 7.373, 5.978], [4.265, 6.544, 6.659], [4.544, 0.906, 11.688], [5.257, 3.793, 6.671], [1.049, 0.831, 7.81], [6.147, 7.676, 11.864], [5.643, 7.14, 6.017], [7.098, 10.354, 5.742], [4.767, 3.412, 10.875], [3.877, 8.436, 10.158], [0.276, 7.023, 7.346], [-0.05, 10.136, 10.8], [3.344, 8.779, 13.68], [0.343, 2.804, 9.321], [8.124, 0.929, 5.08], [10.317, 7.141, 10.811], [7.559, 7.04, 17.501], [0.346, 1.666, 22.859], [0.346, 6.921, 22.857], [5.599, 2.819, 23.281], [2.145, 4.31, 19.658], [3.897, 5.281, 19.122], [9.1, 8.071, 23.282], [9.097, 9.506, 21.753], [0.273, 0.009, 18.959], [8.975, 9.79, 19.605], [2.091, 8.069, 23.283], [7.346, 6.922, 22.862], [7.346, 0.417, 21.273], [3.845, 0.417, 21.271], [2.096, 4.255, 21.76], [5.596, 8.07, 23.29], [9.096, 5.628, 23.231], [5.681, 4.314, 19.7], [5.476, 6.788, 19.171], [7.778, 6.093, 15.037], [5.788, 6.065, 16.35], [10.498, 1.958, 16.166], [7.192, 8.762, 18.583], [0.585, 0.065, 16.887], [7.35, 3.143, 21.466], [3.846, 5.668, 21.275], [0.349, 5.66, 21.278], [5.465, 8.391, 17.27], [0.348, 3.134, 21.468], [3.846, 6.919, 22.862], [5.593, 0.379, 23.227], [2.095, 9.504, 21.752], [0.51, 1.649, 14.313], [0.346, 8.384, 21.459], [2.099, 5.627, 23.232], [5.598, 4.26, 21.756], [4.429, 2.41, 18.092], [3.48, 1.076, 19.177], [9.613, 3.828, 15.879], [5.596, 9.507, 21.758], [9.1, 4.257, 21.76], [7.286, 5.709, 19.223], [3.763, -0.161, 17.705], [9.107, 4.183, 19.64], [0.49, 3.46, 18.814], [5.551, 9.523, 19.612], [2.094, 2.816, 23.289], [1.628, 1.705, 19.229], [3.846, 3.142, 21.471], [8.864, 7.021, 19.594], [2.574, 6.943, 19.19], [3.876, 8.458, 18.59], [2.216, 9.688, 19.635], [9.095, 0.376, 23.226], [3.847, 8.39, 21.473], [0.346, 0.41, 21.274], [7.283, 4.636, 17.499], [1.422, 3.223, 16.9], [7.345, 5.669, 21.278], [5.566, 4.344, 15.368], [8.913, 5.488, 16.544], [9.096, 2.818, 23.286], [5.594, 5.628, 23.23], [5.128, 7.343, 14.905], [7.346, 1.673, 22.855], [0.344, 6.812, 19.376], [7.345, 8.391, 21.471], [2.095, 0.374, 23.224], [3.845, 1.669, 22.856], [0.882, 8.626, 16.303], [0.283, 8.436, 18.244], [3.981, 5.494, 17.156], [10.37, 6.847, 15.728], [0.834, 4.558, 13.772], [0.227, 5.441, 17.93], [7.633, 10.221, 17.321], [1.568, 5.225, 15.658], [8.91, 7.775, 14.06], [7.252, 2.106, 18.88], [9.826, 1.841, 18.255], [4.109, 2.985, 13.4], [2.737, 8.236, 16.65], [0.378, 9.096, 14.39], [6.049, 9.286, 11.984], [3.177, 0.756, 15.004], [4.428, 2.423, 15.805], [6.587, 4.625, 13.155], [9.077, 1.784, 13.253], [1.781, 0.009, 13.554], [7.743, 9.418, 14.772], [4.422, 9.534, 15.633]]}, "notes_on_the_results": {"known_limit": "Where our DFT code holds a lanthanide's 4f shell in the core, it uses pslibrary's PAW files with an added f projector. That projector was set by agreement with VASP, so a repeat in VASP isn't wholly independent. "}, "run_times": ["melt and quench of 2 cells with the learned potential PET-MAD, 64 runs (163 atoms): 2,041 to 4,757 s each on 4 vCPUs (AMD EPYC, Intel Xeon).", "r²SCAN relaxation in our DFT code, 128 runs (163 atoms): 119 to 1,450 s each on 16 vCPUs (AMD EPYC, Intel Xeon).", "HSE06 single point in our DFT code, 4 runs (163 atoms): 458 to 1,595 s each on 16 vCPUs (AMD EPYC, Intel Xeon)."]}